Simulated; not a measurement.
{"formula": "InAlP2", "space_group": "P-4m2", "property": "a dopant's or impurity's charge states, levels and formation energy", "of": {"defect": "Rh on Al's site"}, "series": ["Guests on Al's site in InAlP2 (P-4m2)", "Rh on Al's site in different crystals"], "results": {"r²SCAN": {"method": {"name": "r²SCAN supercell at one k-point, searched from several starting structures in PBEsol, corrected for its size, and set against HSE06's band edges, with the energies of the states that are stable or nearly so from a larger supercell of 96 atoms", "program": "VASP 6.6.1 for the supercells and the alignment of the band edges, and our DFT code for the host's permittivities, gap in HSE06 and competing phases, with our own scripts for the search, the relaxations and the size correction", "known_error": "As it's run here, against 33 measured levels of 4d and 5d metals on a site (21 in Si or Ge), this method was 0.18 eV off on average, or 14% of the gap (35% at worst), and mostly too high, where guessing mid-gap is 26% off. Any that it didn't find in the gap (5) count as at its edge. That passed our mark. The tests of the method as it's run here weren't blind: the calculation, and our rules for which values count, were refined after results on those cases had been seen, though nothing was fitted to them. Formation energies were checked only for 8 interstitial 3d metals in Si, and were 0.43 eV (16%) from measured ones on average, and mostly too low.", "formation_energies": "They are VASP's, all lowered by 0.01 eV, which is our DFT code's difference from it on single points at a charge of 0, each with its own elements. That is because VASP's PAW files here are lighter."}, "values": {"host_band_gap_in_HSE06_eV": 2.27, "stable_charges": [2, 1, 0, -1, -2], "transition_levels": [{"charges": "+2/+1", "above_valence_band_eV": 0.16, "below_conduction_band_eV": 2.1}, {"charges": "+1/0", "above_valence_band_eV": 0.6, "below_conduction_band_eV": 1.66}, {"charges": "0/-1", "above_valence_band_eV": 1.19, "below_conduction_band_eV": 1.07}, {"charges": "-1/-2", "above_valence_band_eV": 1.95, "below_conduction_band_eV": 0.32}], "formation_energy_with_fermi_level_at_valence_band_top_eV": {"+3": 2.52, "+2": 1.68, "+1": 1.85, "0": 2.45, "-1": 3.64, "-2": 5.59, "-3": 8.3}, "formation_energy_with_fermi_level_in_mid_gap_eV": 2.45, "growth_for_these_energies": {"favours_the_defect": "most", "chemical_potentials_from_elements_at_0_K_eV": {"Rh": -1.3, "Al": -1.03}, "in_equilibrium_with": ["the phases into which the crystal would decompose, in its place", "solid AlP from the Materials Project", "solid RhP₂ from the Materials Project", "solid RhAl from the Materials Project"]}, "unpaired_electrons": {"+2": 0, "+1": 1, "0": null, "-1": null, "-2": null}}, "bader_charges": {"method": "Bader's partition of r²SCAN's density in our DFT code, on VASP's structures and spins, in units of e. They are usually much smaller than formal charges.", "by_the_cell's_charge": {"+2": {"guest": 0.03, "atom_that_it_replaces": 2.2, "nearest_neighbours": [{"element": "P", "count": 4, "mean_charge": -0.86, "in_the_perfect_crystal": -1.58}]}, "+1": {"guest": 0.05, "atom_that_it_replaces": 2.2, "nearest_neighbours": [{"element": "P", "count": 4, "mean_charge": -0.94, "in_the_perfect_crystal": -1.58}]}, "0": {"guest": 0.03, "atom_that_it_replaces": 2.2, "nearest_neighbours": [{"element": "P", "count": 4, "mean_charge": -1.01, "in_the_perfect_crystal": -1.58}]}, "−1": {"guest": 0.01, "atom_that_it_replaces": 2.2, "nearest_neighbours": [{"element": "P", "count": 4, "mean_charge": -1.1, "in_the_perfect_crystal": -1.58}]}, "−2": {"guest": -0.05, "atom_that_it_replaces": 2.2, "nearest_neighbours": [{"element": "P", "count": 4, "mean_charge": -1.16, "in_the_perfect_crystal": -1.58}]}}}, "second_code": {"method": "Our DFT code repeated the stable states in r²SCAN as single points on VASP's structures and spins, with its own PAW files and its own energies of the elements. It then searched each for a lower electronic state, with the spin free and the atoms held. The structures, the band edges, any change in a larger supercell and any hydrogen-like estimate are taken from the first calculation, so those aren't checked.", "levels_above_valence_band": {"(+2/+1)": {"VASP_eV": 0.16, "dft_eV": 0.17, "difference_as_percent_of_the_gap": 0.2}, "(+1/0)": {"VASP_eV": 0.6, "dft_eV": 0.61, "difference_as_percent_of_the_gap": 0.3}, "(0/−1)": {"VASP_eV": 1.19, "dft_eV": 1.18, "difference_as_percent_of_the_gap": -0.4}, "(−1/−2)": {"VASP_eV": 1.95, "dft_eV": 1.93, "difference_as_percent_of_the_gap": -0.7}}, "formation_energy_from_the_elements_in_mid_gap": {"VASP_eV": 2.19, "dft_eV": 2.19, "difference_as_percent": -0.4}, "search_by_charge": {"+2": "It found no state more than 0.05 eV lower.", "+1": "It found no state more than 0.05 eV lower.", "0": "It found no state more than 0.05 eV lower.", "−1": "It found no state more than 0.05 eV lower.", "−2": "It found no state more than 0.05 eV lower."}}, "g0w0": {"method": "Our DFT code ran G₀W₀ from r²SCAN, without spin–orbit coupling, on the host's own cell, with a k-mesh of 4×4×3, and on the defect's closed shells, with the supercell's 48 sites and one k-point. A closed shell's quasiparticle gives the level with the atoms held, and our own code corrects that for the cell's size, taking its charge as a point. VASP's energy of the relaxation that follows is added where an electron leaves, and subtracted where one arrives. A level that takes several electrons at once is the mean of its steps. These levels weren't converged in the cell's size or checked against measurements, and a d or f level can depend strongly on the functional from which G₀W₀ starts.", "host's_gap_eV": 2.49, "levels": {"(+2/+1)": {"r²SCAN's_level_as_percent_of_HSE06's_gap": 7, "G₀W₀'s_level_above_its_valence_band_eV": 0.15, "as_percent_of_its_gap": 6, "steps": [{"from_charge": 2, "to_charge": 1, "G₀W₀'s_level_with_the_atoms_held_eV": 0.37, "r²SCAN's_relaxation_energy_eV": 0.19, "change_in_a_larger_supercell_eV": -0.03}]}, "(+1/0)": {"r²SCAN's_level_as_percent_of_HSE06's_gap": 27, "G₀W₀'s_level_above_its_valence_band_eV": 0.67, "as_percent_of_its_gap": 27, "steps": [{"from_charge": 0, "to_charge": 1, "G₀W₀'s_level_with_the_atoms_held_eV": 0.51, "r²SCAN's_relaxation_energy_eV": 0.2, "change_in_a_larger_supercell_eV": -0.04}]}, "(0/−1)": {"r²SCAN's_level_as_percent_of_HSE06's_gap": 53, "G₀W₀'s_level_above_its_valence_band_eV": 1.26, "as_percent_of_its_gap": 51, "steps": [{"from_charge": 0, "to_charge": -1, "G₀W₀'s_level_with_the_atoms_held_eV": 1.5, "r²SCAN's_relaxation_energy_eV": 0.18, "change_in_a_larger_supercell_eV": -0.06}]}}}}, "HSE06": {"method": {"name": "HSE06 supercell at one k-point, with the atoms relaxed from where r²SCAN left them after a search in PBEsol, and also from where the other hybrid did, and corrected for its size, with r²SCAN's changes of energy in a larger supercell of 96 atoms", "program": "Our DFT code, after the semilocal runs in VASP 6.6.1, with our own scripts for the search, the relaxations and the size correction", "known_error": "As it's run here, against 33 measured levels of 4d and 5d metals on a site (21 in Si or Ge), this method was 0.12 eV off on average, or 10% of the gap (32% at worst), and mostly too high, where guessing mid-gap is 26% off. Any that it didn't find in the gap (6) count as at its edge. That passed our mark. The tests of the method as it's run here weren't blind: the calculation, and our rules for which values count, were refined after results on those cases had been seen, though nothing was fitted to them."}, "values": {"host_band_gap_eV": 2.27, "stable_charges": [2, 1, 0, -1, -2], "transition_levels": [{"charges": "+2/+1", "above_valence_band_eV": 0.01, "below_conduction_band_eV": 2.26}, {"charges": "+1/0", "above_valence_band_eV": 0.44, "below_conduction_band_eV": 1.83}, {"charges": "0/-1", "above_valence_band_eV": 1.08, "below_conduction_band_eV": 1.18}, {"charges": "-1/-2", "above_valence_band_eV": 1.9, "below_conduction_band_eV": 0.37}], "capture_of_a_carrier": {"charge_before": 0, "captures": "electron", "zero_phonon_line_eV": 1.18, "relaxation_energy_eV": 0.2, "mean_phonon_energy_meV": 37, "huang_rhys_factor": 5.4, "classical_barrier_to_nonradiative_capture_eV": 1.22, "emission_peak_if_radiative_eV": 0.98, "emission_width_at_300_K_eV": 0.26}}}, "DD-RSH-CAM": {"method": {"name": "DD-RSH-CAM supercell at one k-point, with the atoms relaxed from where r²SCAN left them after a search in PBEsol, and corrected for its size, with r²SCAN's changes of energy in a larger supercell of 96 atoms", "program": "Our DFT code, after the semilocal runs in VASP 6.6.1, with our own scripts for the search, the relaxations and the size correction", "known_error": "As it's run here, against 31 measured levels of 4d and 5d metals on a site (21 in Si or Ge), this method was 0.17 eV off on average, or 13% of the gap (32% at worst), and mostly too high, where guessing mid-gap is 25% off. Any that it didn't find in the gap (6) count as at its edge. That passed our mark. It gave no value for 2 more. The tests of the method as it's run here weren't blind: the calculation, and our rules for which values count, were refined after results on those cases had been seen, though nothing was fitted to them."}, "values": {"host_band_gap_eV": 2.38, "stable_charges": [2, 1, 0, -1, -2], "transition_levels": [{"charges": "+2/+1", "above_valence_band_eV": 0.05, "below_conduction_band_eV": 2.32}, {"charges": "+1/0", "above_valence_band_eV": 0.48, "below_conduction_band_eV": 1.9}, {"charges": "0/-1", "above_valence_band_eV": 1.0, "below_conduction_band_eV": 1.37}, {"charges": "-1/-2", "above_valence_band_eV": 1.98, "below_conduction_band_eV": 0.4}], "capture_of_a_carrier": {"charge_before": 1, "captures": "electron", "zero_phonon_line_eV": 1.9, "relaxation_energy_eV": 0.28, "mean_phonon_energy_meV": 29, "huang_rhys_factor": 9.4, "classical_barrier_to_nonradiative_capture_eV": 2.39, "emission_peak_if_radiative_eV": 1.62, "emission_width_at_300_K_eV": 0.3}}}}, "formation_energy_from_the_elements_in_mid_gap": {"about": "The guest comes from its element at 0 K, and any atom that it replaces returns to its own, so no compound limits their chemical potentials. The Fermi level is in the middle of HSE06's gap, and each method has its own lowest charge there. The elements have r²SCAN's structures and magnetic orders in each method, but for weak moments and moves worth under 0.05 eV, and any change that r²SCAN found in a larger supercell is added in each. Unless it's noted otherwise, the r²SCAN and rev-vdW-DF2 values are VASP's, shifted by our DFT code's difference from it on single points in r²SCAN. The HSE06 value comes from the same code and supercells as its levels, with no dispersion forces. The rev-vdW-DF2 value comes from single points in VASP on r²SCAN's structures and spins, at each charge within 0.5 eV of the lowest in r²SCAN. HSE06's and rev-vdW-DF2's formation energies haven't been checked against measurements. The charge in mid-gap is 0 in r²SCAN, −1 in HSE06, 0 in rev-vdW-DF2. HSE06's value rests on elemental Rh, and a hybrid is poorly suited to a metal with partly filled d bands.", "r²SCAN": {"program": "VASP, shifted towards our DFT code", "charge": 0, "energy_eV": 2.19}, "HSE06": {"program": "our DFT code", "charge": -1, "energy_eV": 1.91, "by_charge_with_fermi_level_at_valence_band_top_eV": {"+2": 1.51, "+1": 1.52, "0": 1.96, "−1": 3.04, "−2": 4.94}}, "rev-vdW-DF2": {"program": "VASP, shifted towards our DFT code", "charge": 0, "energy_eV": 2.11}, "agreement": {"on_the_sign": "they agree", "spread_eV": 0.28, "spread_as_percent_of_the_mean_size": 14}}, "explaining_quantities": {"about": "These are for the first supercell, and the charges that came out stable, except those whose energy is only an estimate. Each functional relaxes from the last one's structure, and stops once it's predicted to gain under 8 meV more (16 in r²SCAN, after its first step), so distances may be a few hundredths of an Å off its own minimum, or still the last one's. One k-point can split bonds that should be equal, by as much as 6% for a soft centre in a narrow gap, and so a splitting of that size doesn't show a real distortion. A guest's move off its site may be false too. Orbitals are Kohn–Sham ones at the supercell's one k-point, which misses the band edges, and count from that functional's own valence-band top with no correction for the cell's charge, so they aren't transition levels. The nearest atoms needn't all be bonded.", "host_band_edges_on_r²SCAN's_structure_with_the_mean_potentials_aligned": {"r²SCAN": {"valence_band_top_eV": 0.0, "conduction_band_bottom_eV": 1.92}, "HSE06": {"valence_band_top_eV": -0.27, "conduction_band_bottom_eV": 2.0}}, "host_static_permittivity_in_r²SCAN_principal_values": [10.9, 10.9, 11.0], "r²SCAN": {"moments_and_shares": "within VASP's atomic spheres", "nearest_atoms_of_the_replaced_atom_Å": {"P": [2.39, 2.39, 2.39, 2.39]}, "by_charge": {"+2": {"nearest_atoms_Å": {"P": [2.27, 2.28, 2.28, 2.28]}, "guest_off_its_site_Å": 0.01, "largest_move_of_a_host_atom_Å": 0.12, "the_cell's_moment_μB": 0, "highest_filled_orbital": {"eV": -0.33, "percent_on_the_guest": 12}, "lowest_empty_orbital": {"eV": 0.44, "percent_on_the_guest": 44}}, "+1": {"nearest_atoms_Å": {"P": [2.3, 2.3, 2.3, 2.31]}, "guest_off_its_site_Å": 0.11, "largest_move_of_a_host_atom_Å": 0.15, "the_cell's_moment_μB": 1, "moment_on_the_guest_μB": 0.36, "highest_filled_orbital": {"eV": 0.19, "percent_on_the_guest": 38}, "lowest_empty_orbital": {"eV": 0.66, "percent_on_the_guest": 50}}, "0": {"is_settled": false, "nearest_atoms_Å": {"P": [2.3, 2.31, 2.32, 2.32]}, "guest_off_its_site_Å": 0.25, "largest_move_of_a_host_atom_Å": 0.22, "the_cell's_moment_μB": 0, "highest_filled_orbital": {"eV": 0.4, "percent_on_the_guest": 45}, "lowest_empty_orbital": {"eV": 0.93, "percent_on_the_guest": 52}}, "-1": {"is_settled": false, "nearest_atoms_Å": {"P": [2.31, 2.32, 2.35, 2.35]}, "guest_off_its_site_Å": 0.23, "largest_move_of_a_host_atom_Å": 0.2, "the_cell's_moment_μB": 1, "moment_on_the_guest_μB": 0.48, "highest_filled_orbital": {"eV": 0.79, "percent_on_the_guest": 51}, "lowest_empty_orbital": {"eV": 1.34, "percent_on_the_guest": 51}}, "-2": {"is_settled": false, "nearest_atoms_Å": {"P": [2.33, 2.33, 2.35, 2.35]}, "guest_off_its_site_Å": 0.2, "largest_move_of_a_host_atom_Å": 0.16, "the_cell's_moment_μB": 2, "moment_on_the_guest_μB": 0.95, "highest_filled_orbital": {"eV": 1.19, "percent_on_the_guest": 51}, "lowest_empty_orbital": {"eV": 1.87, "percent_on_the_guest": 65}}}}, "HSE06": {"moments_and_shares": "Hirshfeld's and Voronoi's, in our DFT code", "nearest_atoms_of_the_replaced_atom_Å": {"P": [2.39, 2.39, 2.39, 2.39]}, "by_charge": {"+2": {"nearest_atoms_Å": {"P": [2.27, 2.27, 2.27, 2.27]}, "guest_off_its_site_Å": 0.0, "largest_move_of_a_host_atom_Å": 0.13, "the_cell's_moment_μB": 0, "highest_filled_orbital": {"eV": -0.37, "percent_on_the_guest": 4}, "lowest_empty_orbital": {"eV": 0.83, "percent_on_the_guest": 26}}, "+1": {"nearest_atoms_Å": {"P": [2.3, 2.3, 2.3, 2.3]}, "guest_off_its_site_Å": 0.12, "largest_move_of_a_host_atom_Å": 0.16, "the_cell's_moment_μB": 1, "moment_on_the_guest_μB": 0.38, "highest_filled_orbital": {"eV": 0.07, "percent_on_the_guest": 18}, "lowest_empty_orbital": {"eV": 1.04, "percent_on_the_guest": 31}}, "0": {"nearest_atoms_Å": {"P": [2.3, 2.31, 2.32, 2.32]}, "guest_off_its_site_Å": 0.3, "largest_move_of_a_host_atom_Å": 0.25, "the_cell's_moment_μB": 0, "highest_filled_orbital": {"eV": 0.2, "percent_on_the_guest": 21}, "lowest_empty_orbital": {"eV": 1.4, "percent_on_the_guest": 34}}, "-1": {"nearest_atoms_Å": {"P": [2.31, 2.32, 2.36, 2.36]}, "guest_off_its_site_Å": 0.26, "largest_move_of_a_host_atom_Å": 0.21, "the_cell's_moment_μB": 1, "moment_on_the_guest_μB": 0.55, "highest_filled_orbital": {"eV": 0.64, "percent_on_the_guest": 27}, "lowest_empty_orbital": {"eV": 1.81, "percent_on_the_guest": 33}}, "-2": {"nearest_atoms_Å": {"P": [2.34, 2.34, 2.36, 2.37]}, "guest_off_its_site_Å": 0.22, "largest_move_of_a_host_atom_Å": 0.15, "the_cell's_moment_μB": 2, "moment_on_the_guest_μB": 1.1, "highest_filled_orbital": {"eV": 1.09, "percent_on_the_guest": 31}, "lowest_empty_orbital": {"eV": 2.49, "percent_on_the_guest": 35}}}}, "DD-RSH-CAM": {"moments_and_shares": "Hirshfeld's and Voronoi's, in our DFT code", "nearest_atoms_of_the_replaced_atom_Å": {"P": [2.39, 2.39, 2.39, 2.39]}, "by_charge": {"+2": {"nearest_atoms_Å": {"P": [2.26, 2.26, 2.26, 2.27]}, "guest_off_its_site_Å": 0.0, "largest_move_of_a_host_atom_Å": 0.14, "the_cell's_moment_μB": 0, "highest_filled_orbital": {"eV": -0.38, "percent_on_the_guest": 3}, "lowest_empty_orbital": {"eV": 1.02, "percent_on_the_guest": 25}}, "+1": {"nearest_atoms_Å": {"P": [2.29, 2.29, 2.29, 2.3]}, "guest_off_its_site_Å": 0.12, "largest_move_of_a_host_atom_Å": 0.16, "the_cell's_moment_μB": 1, "moment_on_the_guest_μB": 0.44, "highest_filled_orbital": {"eV": 0.0, "percent_on_the_guest": 15}, "lowest_empty_orbital": {"eV": 1.24, "percent_on_the_guest": 28}}, "0": {"nearest_atoms_Å": {"P": [2.3, 2.31, 2.31, 2.31]}, "guest_off_its_site_Å": 0.28, "largest_move_of_a_host_atom_Å": 0.24, "the_cell's_moment_μB": 0, "highest_filled_orbital": {"eV": 0.15, "percent_on_the_guest": 17}, "lowest_empty_orbital": {"eV": 1.61, "percent_on_the_guest": 33}}, "-1": {"nearest_atoms_Å": {"P": [2.38, 2.38, 2.38, 2.38]}, "guest_off_its_site_Å": 0.0, "largest_move_of_a_host_atom_Å": 0.04, "the_cell's_moment_μB": 3, "moment_on_the_guest_μB": 1.73, "highest_filled_orbital": {"eV": 0.42, "percent_on_the_guest": 22}, "lowest_empty_orbital": {"eV": 2.25, "percent_on_the_guest": 42}}, "-2": {"nearest_atoms_Å": {"P": [2.36, 2.36, 2.4, 2.4]}, "guest_off_its_site_Å": 0.23, "largest_move_of_a_host_atom_Å": 0.14, "the_cell's_moment_μB": 2, "moment_on_the_guest_μB": 1.28, "highest_filled_orbital": {"eV": 0.94, "percent_on_the_guest": 27}, "lowest_empty_orbital": {"eV": 2.77, "percent_on_the_guest": 6}}}}}, "structure": {"host": {"relaxed_in": "r²SCAN", "relaxed_by": "our DFT code", "cell": {"a": 4.016, "c": 5.694}, "sites": [["In", "1a", 0, 0, 0], ["Al", "1c", 0.5, 0.5, 0.5], ["P", "2g", 0, 0.5, 0.2724]], "starting_structure": "a calculated one, made by putting other elements into a structure from the Materials Project or the Crystallography Open Database and relaxing it with the learned potential PET-OMat"}, "defect_in_r²SCAN": {"supercell_vectors_Å": [[-4.016, -8.033, -5.694], [4.016, -8.033, 5.694], [-8.033, 4.016, 5.694]], "the_16_nearest_atoms_from_the_guest_by_charge_Å": {"+2": [["P", 1.92, 0.01, -1.22], ["P", -0.02, -1.93, 1.21], ["P", -1.92, 0.01, -1.23], ["P", 0.0, 1.94, 1.2], ["In", 2.02, -1.98, 2.83], ["In", 2.03, 1.98, 2.83], ["Al", -4.02, 0.01, 0.05], ["In", 2.0, -2.03, -2.84], ["Al", 4.03, -0.01, 0.05], ["In", -2.03, 1.99, 2.86], ["In", -1.97, -2.03, -2.87], ["In", 2.0, 2.05, -2.85], ["In", -2.05, -2.0, 2.85], ["Al", -0.01, -4.04, -0.07], ["In", -1.99, 2.04, -2.87], ["Al", 0.02, 4.05, -0.07]], "+1": [["P", 2.03, 0.02, -1.08], ["P", -0.02, -1.9, 1.3], ["P", -0.01, 1.9, 1.3], ["P", -2.03, 0.01, -1.1], ["In", 2.01, -2.0, -2.7], ["In", -2.0, -2.01, -2.73], ["In", -2.0, 2.02, -2.73], ["In", 2.02, 2.03, -2.71], ["Al", 0.0, -4.01, 0.05], ["Al", 0.0, 4.02, 0.05], ["In", 2.01, -1.98, 2.91], ["In", 2.02, 1.98, 2.91], ["In", -2.01, 1.97, 2.93], ["In", -2.03, -1.99, 2.93], ["Al", -4.08, 0.0, 0.15], ["Al", 4.1, 0.0, 0.13]], "0, not settled": [["P", 2.13, 0.01, -0.87], ["P", -2.12, 0.02, -0.91], ["P", 0.0, 1.85, 1.4], ["P", 0.0, -1.85, 1.4], ["In", 2.02, -1.97, -2.51], ["In", 2.03, 1.99, -2.52], ["In", -2.02, -1.97, -2.55], ["In", -2.01, 1.99, -2.56], ["Al", 0.02, -3.99, 0.2], ["Al", -0.02, 4.0, 0.21], ["In", 1.99, 1.97, 3.01], ["In", -1.98, 1.96, 3.03], ["In", -1.98, -1.97, 3.02], ["In", 2.0, -1.97, 3.02], ["Al", -4.15, 0.01, 0.28], ["Al", 4.18, -0.01, 0.26]], "-1, not settled": [["P", 2.12, 0.01, -0.92], ["P", -2.12, 0.02, -0.93], ["P", -0.02, 1.93, 1.34], ["P", 0.0, -1.93, 1.35], ["In", 2.03, -1.96, -2.52], ["In", 2.03, 1.98, -2.52], ["In", -2.03, -1.95, -2.55], ["In", -2.03, 1.98, -2.56], ["Al", 0.01, -4.02, 0.21], ["Al", -0.04, 4.03, 0.22], ["In", 1.95, 1.99, 2.96], ["In", -1.97, 1.98, 2.98], ["In", 1.97, -2.0, 2.97], ["In", -1.96, -2.0, 2.97], ["Al", -4.14, 0.01, 0.24], ["Al", 4.16, -0.01, 0.23]], "-2, not settled": [["P", 2.1, 0.0, -1.01], ["P", -2.09, 0.01, -1.03], ["P", 0.01, -1.89, 1.39], ["P", 0.0, 1.9, 1.39], ["In", 2.04, 1.96, -2.58], ["In", 2.05, -1.95, -2.58], ["In", -2.04, -1.95, -2.59], ["In", -2.04, 1.96, -2.6], ["Al", 0.01, -3.96, 0.23], ["Al", -0.03, 3.97, 0.22], ["Al", -4.08, 0.0, 0.18], ["In", -1.94, 2.0, 2.98], ["In", -1.93, -2.0, 2.99], ["In", 1.95, -2.01, 2.99], ["In", 1.95, 2.02, 2.99], ["Al", 4.1, 0.0, 0.18]]}}}, "notes": {"on all the methods": ["Charges from +4 to −4 were calculated, in a supercell of 48 atoms whose images lie 10.6 Å apart. There, at one mean-value k-point, away from Γ, VASP relaxed 84 defect structures with PBEsol, and then, with r²SCAN, the best at each charge that the defect held. A relaxation stops, often at its first step in the second functional, once it is predicted to gain under 4 meV more in the first or 8 meV in the second (16 after its first step), and that gain is counted. One that runs out of steps may have up to 50 meV left. The size correction (after Kumagai and Oba) uses a static permittivity of 10.9 to 11.0 by axis. Of the structures in PBEsol, 48 began from random distortions, at charges of +2, +1, 0, −1, −2 and −3. Where PBEsol left other forms near the best there, the lowest few were relaxed in r²SCAN too. That stage found no clearly lower state that is counted.", "An electron that might trap itself beside it wasn't sought.", "Only the nearest neighbours are listed, so longer bonds may be left out.", "Every value leaves out spin–orbit coupling, which in r²SCAN narrows the host's gap by 0.05 eV (3%).", "The host was relaxed with its symmetry kept. On a coarser k-mesh that both codes took, VASP's gap with the supercell's PAW files differs from our DFT code's in HSE06 by +0.003 eV (+0.1%), and in DD-RSH-CAM by +0.011 eV (+0.5%).", "DD-RSH-CAM's share of exact exchange comes from the electronic permittivity in r²SCAN, and wasn't made self-consistent. Fitted to the screening in the random-phase approximation on r²SCAN's bands, its inverse range is 1.22 Å⁻¹.", "The search can still miss a lower structure. In 91 settled defects of a random sample, twelve further random starting structures at each charge that they held lowered the least energy at some Fermi level by over 0.1 eV in 11, in r²SCAN's first supercell. The median of those falls was 0.4 eV (17% of the gap), and the largest 1.9 eV. Counting unstable charges too, 27 of 424 states fell by over 0.1 eV. This record's values include no such further random structures.", "To scale any error here, 0.1 eV is 4.4% of this crystal's gap in HSE06. The tests and other runs of ours that the methods' notes cite mostly used earlier builds of the programs."], "on r²SCAN": ["Aligned by the mean electrostatic potential, HSE06's valence-band top lies 0.27 eV below r²SCAN's, and its conduction-band bottom 0.08 eV above r²SCAN's, whose gap is 1.92 eV with the supercell's settings. Unless it is said below, a deep level stays put while those edges move, so its depth changes by that edge's shift.", "With r²SCAN, VASP also relaxed the states that are stable or nearly so in a larger supercell, of 96 atoms whose images lie 13.9 Å apart, and corrected them likewise. That changed their energies by −0.02 eV at +2, −0.05 eV at +1, −0.09 eV at 0, −0.15 eV at −1 and −0.13 eV at −2. The results include those changes, while the structures and the relaxation that follows a capture are the first cell's. Any other charge takes the change of the nearest one that was repeated. Counting from the valence-band top, the first cell alone gave (+2/+1) at 0.19 eV; (+1/0) at 0.64 eV; (0/−1) at 1.25 eV; (−1/−2) at 1.93 eV.", "At a charge of 0, it has 4 P at 2.31 Å, where Al had 4 P at 2.39 Å, and lies 0.3 Å off the site. At a charge of −1, with one unpaired electron and 69% of the atoms' spin on one Rh, it has 4 P at 2.31 to 2.35 Å, where Al had 4 P at 2.39 Å. At a charge of +1, with one unpaired electron and 54% of the atoms' spin on one Rh, it has 4 P at 2.30 Å, where Al had 4 P at 2.39 Å. At a charge of +2, it has 4 P at 2.28 Å, where Al had 4 P at 2.39 Å. At a charge of −2, with two unpaired electrons and 70% of the atoms' spin on one Rh, it has 4 P at 2.33 to 2.35 Å, where Al had 4 P at 2.39 Å.", "These energies put the crystal 14 meV per atom above its competing phases of other formulas, which is within the functional's error, so it is taken as level with them, which narrows the chemical potentials' range or fixes them.", "Of that relaxation, 0.05 eV is the correction for the cell's size, mostly for the ions' polarisation beyond it. The motion and its forces are only those within the cell. By the forces that set off that motion, the phonons' mean energy is 36 meV, and so the Huang–Rhys factor is 4.3. That makes the band 0.18 eV wide at half its height in the cold, and 0.23 eV at 300 K. The two states' parabolas cross 1.7 eV up, which is the classical barrier to capture without light. Any error in HSE06's gap passes into these energies. Stiff modes rule the phonons' mean energy, so the Huang–Rhys factor is a lower bound. This isn't the light of a transition within Rh's own d or f shells, which wasn't calculated. In our tests of an earlier version of this method in GaN, emission peaks were 0.15 to 0.9 eV too low, or 4 to 26% of its gap.", "Where Rh has a partly filled d or f shell, its levels are less sure, since r²SCAN misplaces such a shell. The spin isn't settled, since in the first supercell, with two unpaired electrons the charge of 0 lies only about 0.04 eV higher than with none; and with three unpaired electrons the charge of −1 lies only about 0.04 eV higher than with one; and with no unpaired electrons the charge of −2 lies only about 0.12 eV higher than with two. That near the valence-band top, and at so high a charge, (+2/+1) may not lie in the gap at all, given the error of the correction for the cell's size. No sure result came of the search for a distortion that traps a hole at a charge of 0, so a lower state at a charge of +1 may have been missed.", "With the Fermi level at the valence-band top, the formation energy is 3.63 eV at a charge of +4 and 11.42 eV at −4. By these runs those charges are never stable, and in a larger cell the defect may not keep them.", "At a charge of +3, where it isn't stable, the last carriers may be the band's own, which only so small a cell holds near the defect. The level (+2/+1) lies inside r²SCAN's own valence band, and would leave the gap if it moved with that edge to HSE06's.", "The chemical potentials rest on energies at 0 K in r²SCAN, by our DFT code, of the elements, the host and any competing phases, each relaxed within its symmetry and searched for lower magnetic states in small cells. Those phases were picked from lists of known and predicted crystals by earlier calculations and learned potentials' estimates, so one may have been missed. Unmeasured cells that seem to be only the host with a little of the guest weren't counted."], "on HSE06": ["Our DFT code then relaxed the perfect cell and 13 of the defect's structures in HSE06, on the same lattice. The perfect cell's atoms hardly moved. The valence-band top and the gap of 2.27 eV are HSE06's by our DFT code for the crystal's own cell, whose atoms were relaxed likewise, but on a k-mesh and with its symmetry kept. That hardly changed the gap.", "At each structure's end our DFT code searched for a lower electronic state, with the net spin free. The atoms were held in that search, so it can miss a state that is lower only once they have moved. For the states that count it found none more than 0.03 eV lower.", "At a charge of −1 the defect was also relaxed from the structure and spin that it has in DD-RSH-CAM, which gave no clearly lower state that it holds tightly.", "With r²SCAN, VASP also relaxed the states that are stable or nearly so in a larger supercell, of 96 atoms whose images lie 13.9 Å apart, and corrected them likewise. That changed their energies by −0.02 eV at +2, −0.05 eV at +1, −0.09 eV at 0, −0.15 eV at −1 and −0.13 eV at −2. HSE06 wasn't run in that cell, and its energies at those charges are given the same changes. Any other charge takes the change of the nearest one that was repeated.", "As the Fermi level rises through the gap, the defect's charge goes from +2 to +1, then 0, then −1, then −2. (+2/+1) lies 0.01 eV above the valence-band top and 2.26 eV below the conduction-band bottom. (+1/0) lies 0.44 eV above the valence-band top and 1.83 eV below the conduction-band bottom. (0/−1) lies 1.08 eV above the valence-band top and 1.18 eV below the conduction-band bottom. (−1/−2) lies 1.90 eV above the valence-band top and 0.37 eV below the conduction-band bottom.", "At a charge of 0, it has 4 P at 2.31 Å, where Al had 4 P at 2.39 Å, and lies 0.3 Å off the site. At a charge of +1, with one unpaired electron and 38% of the atoms' spin on one Rh, it has 4 P at 2.30 Å, where Al had 4 P at 2.39 Å. At a charge of −1, with one unpaired electron and 54% of the atoms' spin on one Rh, it has 4 P at 2.31 to 2.36 Å, where Al had 4 P at 2.39 Å, and lies 0.3 Å off the site. At a charge of +2, it has 4 P at 2.27 Å, where Al had 4 P at 2.39 Å. At a charge of −2, with two unpaired electrons and 55% of the atoms' spin on one Rh, it has 4 P at 2.34 to 2.37 Å, where Al had 4 P at 2.39 Å.", "The defect's own relaxation in HSE06 gained 0.01 eV at +4, 0.01 eV at +3, 0.01 eV at +2, 0.01 eV at +1, 0.01 eV at 0, 0.01 eV at −1, 0.01 eV at −2, 0.01 eV at −3 and 0.01 eV at −4.", "At a charge of 0 the defect can capture an electron from the conduction-band bottom, which frees 1.18 eV. The atoms then move, by 1.7 amu^½ Å in mass-weighted distance, and give 0.20 eV to phonons, so the emission peaks at 0.98 eV. Of that relaxation, 0.05 eV is the correction for the cell's size, mostly for the ions' polarisation beyond it. The motion and its forces are only those within the cell. By the forces that set off that motion, the phonons' mean energy is 37 meV, and so the Huang–Rhys factor is 5.4. That makes the band 0.20 eV wide at half its height in the cold, and 0.26 eV at 300 K. The two states' parabolas cross 1.2 eV up, which is the classical barrier to capture without light. Any error in HSE06's gap passes into these energies. Stiff modes rule the phonons' mean energy, so the Huang–Rhys factor is a lower bound. This isn't the light of a transition within Rh's own d or f shells, which wasn't calculated. This hybrid's light, as it's calculated here, wasn't checked against measurement.", "Where Rh has a partly filled d or f shell, its levels are less sure, since its starting structures and spins come from semilocal functionals, and a hybrid too can misplace such a shell. That near the valence-band top, and at so high a charge, (+2/+1) may not lie in the gap at all, given the error of the correction for the cell's size. No sure result came of the search for a distortion that traps a hole at a charge of 0, so a lower state at a charge of +1 may have been missed."], "on DD-RSH-CAM": ["Our DFT code then relaxed the perfect cell and twelve of the defect's structures in DD-RSH-CAM, on the same lattice. The perfect cell's atoms moved by up to 0.01 Å, which gained 0.00 eV, and the defect's structures were given the same moves beforehand. The valence-band top and the gap of 2.38 eV are DD-RSH-CAM's by our DFT code for the crystal's own cell, whose atoms were relaxed likewise, but on a k-mesh and with its symmetry kept. That hardly changed the gap. DD-RSH-CAM's share of exact exchange falls from 100% at short range to 12% at long range, which is the inverse of the crystal's electronic permittivity, and is half way between at 0.4 Å.", "At each structure's end our DFT code searched for a lower electronic state, with the net spin free. The atoms were held in that search, so it can miss a state that is lower only once they have moved. For the states that count it found none more than 0.03 eV lower.", "With r²SCAN, VASP also relaxed the states that are stable or nearly so in a larger supercell, of 96 atoms whose images lie 13.9 Å apart, and corrected them likewise. That changed their energies by −0.02 eV at +2, −0.05 eV at +1, −0.09 eV at 0, −0.15 eV at −1 and −0.13 eV at −2. DD-RSH-CAM wasn't run in that cell, and its energies at those charges are given the same changes. Any other charge takes the change of the nearest one that was repeated.", "As the Fermi level rises through the gap, the defect's charge goes from +2 to +1, then 0, then −1, then −2. (+2/+1) lies 0.05 eV above the valence-band top and 2.32 eV below the conduction-band bottom. (+1/0) lies 0.48 eV above the valence-band top and 1.90 eV below the conduction-band bottom. (0/−1) lies 1.00 eV above the valence-band top and 1.37 eV below the conduction-band bottom. (−1/−2) lies 1.98 eV above the valence-band top and 0.40 eV below the conduction-band bottom.", "That puts (+2/+1) 2.10 eV, (+1/0) 1.66 eV, (0/−1) 1.08 eV and (−1/−2) 0.32 eV below HSE06's conduction-band bottom.", "At a charge of 0, it has 4 P at 2.31 Å, where Al had 4 P at 2.39 Å, and lies 0.3 Å off the site. At a charge of +1, with one unpaired electron and 44% of the atoms' spin on one Rh, it has 4 P at 2.29 Å, where Al had 4 P at 2.39 Å. At a charge of −1, with three unpaired electrons and 58% of the atoms' spin on one Rh, it has 4 P at 2.38 Å, where Al had 4 P at 2.39 Å. At a charge of +2, it has 4 P at 2.26 Å, where Al had 4 P at 2.39 Å. At a charge of −2, with two unpaired electrons and 64% of the atoms' spin on one Rh, it has 4 P at 2.36 to 2.40 Å, where Al had 4 P at 2.39 Å.", "In DD-RSH-CAM some of the charge is in a band at a charge of +4, so that state is left out.", "The defect's own relaxation in DD-RSH-CAM gained 0.01 eV at +3, 0.01 eV at +2, 0.01 eV at +1, 0.01 eV at 0, 0.04 eV at −1, 0.04 eV at −2, 0.01 eV at −3 and 0.01 eV at −4.", "At a charge of +1 the defect can capture an electron from the conduction-band bottom, which frees 1.90 eV. The atoms then move, by 2.9 amu^½ Å in mass-weighted distance, and give 0.28 eV to phonons, so the emission peaks at 1.62 eV. Of that relaxation, 0.05 eV is the correction for the cell's size, mostly for the ions' polarisation beyond it. The motion and its forces are only those within the cell. By the forces that set off that motion, the phonons' mean energy is 29 meV, and so the Huang–Rhys factor is 9.4. That makes the band 0.21 eV wide at half its height in the cold, and 0.30 eV at 300 K. The two states' parabolas cross 2.4 eV up, which is the classical barrier to capture without light. Any error in DD-RSH-CAM's gap passes into these energies. Stiff modes rule the phonons' mean energy, so the Huang–Rhys factor is a lower bound. This isn't the light of a transition within Rh's own d or f shells, which wasn't calculated. This hybrid's light, as it's calculated here, wasn't checked against measurement.", "Where Rh has a partly filled d or f shell, its levels are less sure, since its starting structures and spins come from semilocal functionals, and a hybrid too can misplace such a shell. That near the valence-band top, and at so high a charge, (+2/+1) may not lie in the gap at all, given the error of the correction for the cell's size. No sure result came of the search for a distortion that traps a hole at a charge of 0, so a lower state at a charge of +1 may have been missed."]}, "run_times": ["HSE06 single point, with a search for lower states, in our DFT code, 2 runs (48 atoms): 249 to 630 s each on 8 vCPUs (Intel Xeon).", "HSE06 relaxation, with a search for lower states, in our DFT code, 14 runs (48 atoms): 132 to 1,046 s each on 8 vCPUs (AMD EPYC, Intel Xeon).", "HSE06 band edges of the host in our DFT code, 2 runs (4 atoms): 5 to 6 s each on 16 vCPUs (AMD EPYC).", "HSE06 relaxation of the host's own cell in our DFT code (4 atoms): 10 s on 8 vCPUs (Intel Xeon).", "DD-RSH-CAM single point, with a search for lower states, in our DFT code, 2 runs (48 atoms): 265 to 325 s each on 8 vCPUs (Intel Xeon).", "DD-RSH-CAM relaxation, with a search for lower states, in our DFT code, 13 runs (48 atoms): 183 to 1,222 s each on 8 vCPUs (AMD EPYC, Intel Xeon).", "DD-RSH-CAM band edges of the host in our DFT code, 2 runs (4 atoms): 6 to 7 s each on 16 vCPUs (AMD EPYC).", "DD-RSH-CAM relaxation of the host's own cell in our DFT code (4 atoms): 28 s on 8 vCPUs (Intel Xeon).", "HSE06 single point of a reference in our DFT code, 2 runs (1 atoms): 7 to 16 s each on 8 vCPUs (AMD EPYC).", "r²SCAN single point, with a search for lower states, in our DFT code, 6 runs (48 atoms): 27 to 149 s each on 8 vCPUs (AMD EPYC, Intel Xeon).", "r²SCAN single point of a reference in our DFT code, 2 runs (1 atoms): 3 to 5 s each on 8 vCPUs (AMD EPYC).", "G₀W₀ of the host in our DFT code (4 atoms): 7 s on 16 vCPUs (AMD EPYC).", "G₀W₀ of a doped supercell in our DFT code, 2 runs (48 atoms): 46 to 52 s each on 16 vCPUs (AMD EPYC)."]}